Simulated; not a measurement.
{"film": "amorphous In–Ga–Zn oxide (In:Ga:Zn = 2:3:1)", "defect": "one H in an oxygen vacancy", "method": "Plane-wave PAW DFT in VASP 6.6.1, with the potentials In_d, Ga_d_GW, Zn, O and H, at 450 eV, in a periodic amorphous cell of about 72 metal atoms, made self-consistent at the one k-point (¼, ¼, ¼). Each run begins with a rough one in PBEsol, which in a charged cell gives a BRMIX warning, as it starts from neutral atoms. Every run is a single point at a structure that r²SCAN relaxed in our DFT code, in a cell that a learned potential had quenched. A defect's structure is a minimum from a search about one site. It needn't be the lowest there, nor its charge the stable one. The cell has one defect for about 100 O, and a uniform background cancels any charge. Its O are matched to the perfect film's by the least movement, which also names any vacant site, and a distance from the defect is from the nearest of that site and its H. r²SCAN and LAK are meta-GGAs, and HSE06 is a screened hybrid. A shift is a core electron's binding energy, as XPS sees it, less its element's mean in the perfect cell. An initial-state shift has no hole, and is that of the depth of r²SCAN's 1s level, for the metals too. A shift with the hole comes from the cost in total energy of taking an electron from one atom's O 1s, In 3d, Ga 2p or Zn 2p shell and out of the cell, while the valence electrons relax, without spin, and the atoms and the other core electrons are held. That cost less the 1s level's depth is set against its mean over eight O, or two atoms of that metal, drawn at random from the perfect cell, and the difference is added to the initial-state shift. A defect's cell is aligned with the perfect one on the levels of the half of the atoms that lie furthest from the defect. The atoms described are any hydroxyl's O, the nearest metal to any H on metal and, where electrons are trapped, the nearby metal or pair of metals whose spheres gain most s electrons in r²SCAN. Beside an H, those must also match the metals that hold the electrons in our DFT code. If that leaves no O or no metal, the most changed one is added, which is that within 4 Å whose 1s level the defect moves most, up or down. In, Ga and Zn count as bonded to O within 2.65, 2.35 and 2.5 Å, and to H within 2.45, 2.2 and 2.25, and H to O within 1.3.", "film's_making": "The film is modelled by 8 cubic, periodic and stoichiometric cells of 174 atoms, with no surface and no hydrogen of their own. A learned potential cooled each from a melt, at 10 K/ps from 1,900 to 700 K, at no pressure. r²SCAN relaxed the cells to zero pressure, though a cube keeps a shear stress of about 1 GPa, and aged them: it put a vacancy (neutral, and +2) or a proton at each O, or a hydride beside each metal atom, relaxed, undid that and relaxed again, and kept any form that was over 0.04 eV lower with no O–O or metal–metal bond. A wider search can still find lower ones. A sputtered or ALD film isn't made so, and its structure may differ.", "known_errors": "An initial-state shift can have the wrong sign beside a defect: in our first 450 or so defects, r²SCAN's hole added 0.4 to 1.0 eV at a hydroxyl, and took 0.3 to 1.0 eV from a metal with trapped electrons, 0.2 ± 0.1 from a hydride's metal and 0.1 ± 0.2 from an O beside a vacancy. Beside a charged defect that was alone, with no free carriers, the shifts would be roughly 0.2 eV higher for each positive charge and lower for each negative one, which can be 100% of them, and that isn't added. The few drawn atoms leave the zero of the shifts with a hole unsure by about 0.04 eV, or 8% of a shift of 0.5 eV. In five defects' cells, a cutoff of 600 eV or four k-points moved r²SCAN's shifts by at most 0.01 eV, or 2% of their mean size. Between gases, such shifts were within about 5% of those of PySCF with all electrons, though each metal had only two or three gases. No larger cell was tried, and no second code has repeated a film.", "lab_check": "Against hydroxyls' measured O 1s shifts in eight crystalline hydroxides and oxyhydroxides, r²SCAN's were 14% (0.16 eV) off on average, mostly too small, which passes our bar of 25%. LAK's and HSE06's were 12% off. In amorphous InGaZnO₄, ZnGa₂O₄ and ZnAl₂O₄, seven separations of O 1s from a metal's line, less the same in that metal's own oxide, were 92% (0.23 eV) off in r²SCAN, which misses that bar, though the sources themselves scatter by 0.1 to 0.3 eV. The shifts of metal–metal bonds in GaSe and InSe had the right sign and were 33% too small, but are too few for a test. No shift at a vacancy or a hydride was checked.", "series": "XPS shifts: single H atoms in oxygen vacancies in amorphous In–Ga–Zn oxide (In:Ga:Zn = 2:3:1)", "cell": {"name": "cell 5, site 133, from a later search", "atoms_with_no_defect": "In24 Ga36 Zn12 O102", "side_Å": 12.95, "film's_density_g/cm³": 5.81}, "charge": "−1", "hydrogen_is": "H on metal", "metals_about_the_vacant_site_in_the_perfect_film": "In2GaZn", "atoms_within_4_Å_of_the_defect_or_described_below,_by_their_numbers_in_this_cell,_xyz_in_Å": "the vacant site: 0.71 0.16 -1.51; H 173: 0.00 0.00 0.00; Zn 68: 0.72 1.53 0.15; In 16: 1.39 -1.17 -0.61; Ga 47: 2.83 -0.15 -2.44; O 91: -1.88 -1.45 -0.57; O 143: 2.35 0.46 0.76; O 86: -1.83 -0.09 2.05; O 138: -1.43 -0.28 -3.28; O 105: -1.47 2.18 -1.07; In 10: -2.43 0.31 -1.47; O 149: 1.15 2.98 -1.05; Ga 51: -1.95 -1.79 1.22; O 81: 0.58 -2.80 -1.76; O 92: -0.10 2.56 1.62; O 117: -0.22 -2.47 1.87; O 127: 2.90 1.13 -3.77; O 74: 0.08 2.56 -3.70; Ga 46: -0.35 3.33 -2.03; O 101: 0.78 0.04 3.41; In 19: -0.92 1.42 3.24; O 95: 4.33 -0.40 -1.14; O 137: 3.18 -1.66 -3.62; Ga 38: 2.56 0.48 2.67; Ga 39: 1.89 2.56 -4.25; O 124: 2.66 -2.78 0.24; O 82: 3.88 2.31 -0.89; In 2: -1.32 -3.41 -1.36; O 152: -3.70 1.22 0.31; In 15: -1.41 1.37 -4.58; In 21: -2.29 3.12 0.66; Ga 34: 0.37 -1.79 3.48; Ga 26: 4.17 0.92 0.26; In 5: 1.68 -3.12 -3.53", "about_this_form": ["A wider search in r²SCAN has since found a lower form at this site and charge.", "In r²SCAN this form's highest filled level lies over the conduction edge or within 0.3 eV of it, so in a larger cell the band may take its electrons.", "Its H is bonded as at charge +1, and metals nearby trap the two further electrons. Except in Ga-rich films with no In, such forms nearly always lie over their site's form at +1 in HSE06, even with the Fermi level at the conduction edge."], "atoms": [{"line": "O 1s of atom 152", "is": "the most changed O within 4 Å", "neighbours_(and_how_many_O_each_metal_has)": "Ga at 1.84 Å (4 O), Ga at 1.91 Å (5 O), In at 2.37 Å (5 O), In at 2.39 Å (6 O)", "from_the_defect_Å": 3.91, "in_the_perfect_film": "Ga at 1.83 Å (4 O), Ga at 1.84 Å (4 O), In at 2.24 Å (6 O)", "moved_from_there_Å": 0.19, "initial-state_shift_in_r²SCAN_eV": 0.35, "of_which_the_change_from_the_perfect_film_eV": 0.41, "shift_with_the_hole_eV": {"r²SCAN": 0.35, "LAK": 0.36, "HSE06": 0.36}}, {"line": "Zn 2p of atom 68", "is": "the nearest metal to an H on metal", "neighbours": "O at 1.93, 1.98 and 2.04 Å; H at 1.70 Å; nearest metal In at 2.88 Å", "from_the_defect_Å": 1.7, "in_the_perfect_film": "O at 1.92, 1.98, 2.11, 2.11 and 2.23 Å; nearest metal Ga at 2.92 Å", "moved_from_there_Å": 0.33, "initial-state_shift_in_r²SCAN_eV": 0.06, "of_which_the_change_from_the_perfect_film_eV": 0.51, "shift_with_the_hole_eV": {"r²SCAN": -0.23, "LAK": -0.26, "HSE06": -0.28}}, {"line": "In 3d of atom 16", "is": "a metal with a share of the trapped electrons", "neighbours": "O at 2.16, 2.21 and 2.33 Å; H at 1.91 Å; nearest metal Ga at 2.55 Å", "from_the_defect_Å": 1.74, "in_the_perfect_film": "O at 2.14, 2.16, 2.19, 2.24, 2.29 and 2.56 Å; nearest metal Ga at 2.91 Å", "moved_from_there_Å": 0.52, "s_electrons_gained_in_r²SCAN": 0.14, "initial-state_shift_in_r²SCAN_eV": 0.1, "of_which_the_change_from_the_perfect_film_eV": -0.03, "shift_with_the_hole_eV": {"r²SCAN": -0.41, "LAK": -0.47, "HSE06": -0.45}}, {"line": "Ga 2p of atom 47", "is": "a metal with a share of the trapped electrons", "neighbours": "O at 1.85, 1.95 and 2.01 Å; nearest metal In at 2.55 Å", "from_the_defect_Å": 2.34, "in_the_perfect_film": "O at 1.81, 1.88, 1.89 and 1.89 Å; nearest metal In at 2.91 Å", "moved_from_there_Å": 0.58, "s_electrons_gained_in_r²SCAN": 0.13, "initial-state_shift_in_r²SCAN_eV": -0.38, "of_which_the_change_from_the_perfect_film_eV": 0.13, "shift_with_the_hole_eV": {"r²SCAN": -0.87, "LAK": -0.94, "HSE06": -0.92}}], "other_atoms_within_4_Å": {"columns": "the atom (and its neighbours), its distance from the defect in Å, its initial-state shift in r²SCAN, and the change in that from the perfect film, in eV", "rows": ["O 91 (In2Ga) 2.44 -0.39 -0.28", "O 143 (InGa2Zn) 2.51 -0.28 -0.29", "O 86 (InGa2) 2.75 -0.19 0.33", "O 138 (In2Ga) 2.82 0.00 0.14", "O 105 (In2Ga, was In2GaZn) 2.84 0.14 -0.05", "In 10 (5 O) 2.85 0.13 -0.10", "O 149 (InGaZn) 2.90 -0.67 0.32", "Ga 51 (5 O) 2.92 0.20 0.06", "O 81 (In3) 2.97 -0.43 0.01", "O 92 (In2GaZn) 3.04 -0.04 0.10", "O 117 (Ga3, was InGa3) 3.11 0.71 -0.09", "O 127 (Ga2) 3.30 -0.55 0.08", "O 74 (InGa2) 3.31 0.32 0.04", "Ga 46 (4 O) 3.39 0.08 0.06", "O 101 (In2Ga2) 3.49 0.49 0.24", "In 19 (6 O) 3.66 -0.36 0.11", "O 95 (Ga2Zn2, was InGa2Zn) 3.68 -0.37 0.25", "O 137 (InGaZn) 3.73 -0.15 0.26", "Ga 38 (5 O) 3.73 -0.04 0.02", "Ga 39 (4 O) 3.83 -0.01 0.19", "O 124 (In2Zn2) 3.85 -0.13 0.28", "O 82 (InGa2) 3.88 -0.48 -0.15", "In 2 (6 O) 3.90 0.04 -0.04", "In 15 (5 O) 3.92 -0.14 0.05", "In 21 (6 O) 3.93 0.25 0.24", "Ga 34 (4 O, was 5 O) 3.93 0.25 0.14", "Ga 26 (5 O) 3.96 -0.35 0.27", "In 5 (5 O) 3.97 0.22 0.29"]}, "initial-state_shifts_in_r²SCAN_of_the_cell's_101_O": {"mean_change_from_the_perfect_film_of_the_17_within_4_Å_eV": 0.1, "greatest_eV": {"here": 0.92, "at_the_same_sites_in_the_perfect_film": 1.01}, "number_over_+0.8_eV": {"here": 1, "at_the_same_sites_in_the_perfect_film": 2}}, "rough_addition_to_the_shifts_beside_the_defect_if_it_were_alone,_with_no_background_or_free_carriers,_as_a_point_charge_in_the_film's_calculated_static_permittivity_eV": -0.2, "mean_seconds_for_one_hole_on_16_vCPUs,_with_the_last_two_starting_from_r²SCAN's_orbitals": {"the start in PBEsol": 320, "r²SCAN": 473, "LAK": 614, "HSE06": 3015}, "run_times": ["r²SCAN ground state, with core levels and field gradients, in VASP, 2 runs (174 atoms): 756 to 768 s each on 16 vCPUs (AMD EPYC, Intel Xeon).", "single points with a core hole in r²SCAN, then LAK, then HSE06, in VASP, 4 runs (174 atoms): 2,984 to 5,225 s each on 16 vCPUs (AMD EPYC, Intel Xeon).", "LAK ground state, with core levels and field gradients, in VASP (174 atoms): 954 s on 16 vCPUs (AMD EPYC).", "HSE06 ground state, with core levels and field gradients, in VASP (174 atoms): 3,103 s on 16 vCPUs (Intel Xeon)."]}